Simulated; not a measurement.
{"formula": "InGa2Sn2", "space_group": "P4/mbm", "property": "relaxed structure and formation energy", "method": {"name": "r²SCAN", "program": "dft", "known_error": "On alloys and other crystals with few anions or none in our tests, it missed measured formation enthalpies by 0.05 eV per atom and volumes by 1.5% on average. Its competing phases and elements may have used any of our builds. Put on one zero, their energies agreed within 0.13 meV per atom in nine of ten, but about one magnetic run in fifty ended in another state."}, "notes": ["A learned potential took the relaxation's first steps, and DFT finished it. No distortion of lower symmetry was looked for, except any that an order of spins or orbitals brings, so the crystal may be unstable against one.", "The values with spin–orbit coupling rest on a further run, with no atom moved. All the others leave it out.", "The hull is built from a list of measured and predicted phases of these elements, in the same method. Most of those were relaxed by a learned potential and then loosely by DFT, which in a few left the potential's cell as it was.", "The states at the Fermi level are averaged over about 0.1 eV.", "The formation energy is relative to tetragonal In, α-Ga and grey Sn.", "Our list of phases has no other structure of this formula, so none was compared.", "r²SCAN puts grey tin, the reference for Sn, about 0.1 eV per atom too far below white tin, the metal (against the real difference in Mehl et al., arXiv:2010.07168). So a metal's formation energy can be about 0.1 eV too high for each Sn atom, as our fit to measured intermetallics also finds, with a wide scatter. That changes its energy above the hull only where elemental Sn is a competing phase."], "values": {"formation_energy_eV_per_atom": 0.169, "energy_above_hull_meV_per_atom": 169, "cohesive_energy_eV_per_atom": 2.75, "band_gap_eV": 0.0, "states_at_fermi_level_per_eV_per_atom": 0.48, "unenhanced_sommerfeld_coefficient_mJ_per_K2_per_mol_of_atoms": 1.14, "density_g_per_cm3": 6.8, "volume_Å3_per_atom": 24.02, "magnetic_order": "none", "formation_energy_with_spin_orbit_eV_per_atom": 0.171, "band_gap_with_spin_orbit_eV": 0.0, "states_at_fermi_level_with_spin_orbit_per_eV_per_atom": 0.49, "dimensions_of_bonding": 3, "is_polar": false, "nearest_neighbours_Å": {"Ga–Sn": 2.98, "In–Sn": 3.22}, "neighbours": {"In": "4 Sn at 3.22 Å and 2 In at 3.31 Å", "Ga": "6 Sn (2 at 2.98 and 4 at 3.01 Å) and 3 Ga (2 at 3.31 and 1 at 3.36 Å)", "Sn": "6 Ga (2 at 2.98 and 4 at 3.01 Å), 2 In at 3.22 Å and 2 Sn at 3.31 Å"}, "shortest_distances_of_other_pairs_Å": {"In–Ga": 3.69}, "lowest_mixture_of_other_formulas": [{"formula": "Ga", "share_of_atoms": 0.4}, {"formula": "Sn", "share_of_atoms": 0.4}, {"formula": "In", "share_of_atoms": 0.2}], "energy_above_that_mixture_meV_per_atom": 169}, "structure": {"cell": {"a": 8.521, "c": 3.309}, "sites": [["In", "2a", 0, 0, 0], ["Ga", "4h", 0.1395, 0.6395, 0.5], ["Sn", "4g", 0.3449, 0.8449, 0]], "relaxed_in": "r²SCAN", "before_relaxation": {"source": "a calculated one from the Alexandria database", "space_group": "P4/mbm", "cell": {"a": 8.761, "c": 3.243}, "sites": [["In", "2a", 0, 0, 0], ["Ga", "4h", 0.1469, 0.6469, 0.5], ["Sn", "4g", 0.3525, 0.8525, 0]]}}, "notes_on_the_results": {"notes": ["No moments survive from a start with parallel spins."]}, "run_times": {"relaxation_and_ground_state": ["The learned potential PET-MAD, first guess at the structure, which DFT may not use (10 atoms): 14 s on 4 vCPUs (AMD EPYC).", "r²SCAN single point, 4 runs (10 atoms): from 10 s (126 k-points, light settings) to 26 s (400 k-points) on 4 vCPUs, summing to 64 s.", "r²SCAN relaxation (10 atoms, 144 k-points, 5 steps): 22 s on 4 vCPUs (Intel Xeon).", "r²SCAN relaxation (10 atoms, 400 k-points, 4 steps): 10 s on 16 vCPUs (AMD EPYC).", "r²SCAN single point with band energies (10 atoms, 192 k-points, bands at 118 k-points): 6 s on 16 vCPUs (AMD EPYC).", "r²SCAN single point with density of states (10 atoms, 108 k-points, 864-point k-mesh for the density of states): 27 s on 4 vCPUs (Intel Xeon).", "r²SCAN+SOC single point with density of states (10 atoms, 108 k-points, 864-point k-mesh for the density of states): 22 s on 16 vCPUs (AMD EPYC).", "Together these used 19 vCPU-minutes."]}}